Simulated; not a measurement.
{"formula": "MgSi", "space_group": "P-1", "property": "Bader charges", "method": {"name": "r²SCAN, with Bader's analysis of the density", "program": "our DFT code", "known_error": "In our tests on over 100 crystals, our DFT code's and VASP's mean charges of an element differed by 0.01 e in the median, and by about 0.3 e at most, in perchlorates, where our DFT code's match a calculation with all the electrons."}, "notes": ["A Bader charge is not an oxidation state: in a salt it's usually smaller, and in an alloy it also counts how the atoms share the space.", "Our own script averages the atoms' charges, and gives any maximum of the density on a bond between two like atoms of a non-metal or metalloid to those atoms.", "Electrons between the atoms, as in an electride, count as an atom's unless the density has a maximum there."], "caution": "The crystal's structure or ground state is in some doubt; see the notes after the results.", "values": {"mean_charges_e": {"Mg": 1.58, "Si": -1.58}, "mean_basin_volumes_Å3": {"Mg": 6.8, "Si": 30.8}}, "structure": {"cell": {"a": 4.318, "b": 6.26, "c": 8.928, "alpha": 76.51, "beta": 89.85, "gamma": 74.04}, "sites": [["Mg", "2i", 0.0818, 0.4183, 0.3313], ["Mg", "2i", 0.1676, 0.2138, 0.0105], ["Mg", "2i", 0.2671, 0.0078, 0.6677], ["Si", "2i", 0.3157, 0.788, 0.1972], ["Si", "2i", 0.3576, 0.7055, 0.4724], ["Si", "2i", 0.4214, 0.5722, 0.8657]], "relaxed_in": "r²SCAN", "starting_structure": "a calculated one from the Alexandria database"}, "ground_state": {"method": "r²SCAN", "program": "our DFT code", "energy_above_hull_meV_per_atom": 148, "magnetic_order": "none"}, "notes_on_the_results": {"notes": ["The remaining notes are on the crystal's structure and ground state.", "Another structure of this formula, one built by analogy with a form of SrSi, in space group Pnma, lies 33 meV per atom below the crystal."]}, "run_times": {"this_property": ["Our DFT code, r²SCAN single point with Bader charges (12 atoms, 480 k-points): 10 s on 16 vCPUs (AMD EPYC)."]}}